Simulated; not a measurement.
{"formula": "MnO(SO4)", "space_group": "P-1", "property": "altermagnetism and spin splitting", "method": {"name": "r²SCAN+U (U = 1.7 eV on Mn)", "program": "dft", "known_error": "Its classing of a given order agreed with a second analysis for all 137 antiferromagnets in our tests, so it is as sure as the calculated order and structure."}, "notes": ["The remaining notes are on the crystal's structure and ground state.", "In our tests on oxides, the gap in r²SCAN with a U missed measured ones by 0.5 eV on average, and was about as often too wide as too narrow.", "r²SCAN+U can choose the wrong magnetic order, or give one to a crystal that really has none."], "structure": {"cell": {"a": 5.01, "b": 5.39, "c": 6.753, "alpha": 106.34, "beta": 105, "gamma": 99.9}, "sites": [["Mn", "1a", 0, 0, 0], ["Mn", "1b", 0, 0, 0.5], ["S", "2i", 0.339, 0.6778, 0.2546], ["O", "2i", 0.0933, 0.9345, 0.7567], ["O", "2i", 0.1199, 0.6891, 0.3699], ["O", "2i", 0.2916, 0.4016, 0.1214], ["O", "2i", 0.3251, 0.8582, 0.127], ["O", "2i", 0.3739, 0.2321, 0.5716]], "relaxed_in": "r²SCAN+U (U = 1.7 eV on Mn)", "starting_structure": "a calculated one from the Materials Project"}, "values": {"is_altermagnet": false, "largest_spin_moment_within_a_sphere_μB": 3.04}, "ground_state": {"method": "r²SCAN+U", "program": "dft", "energy_above_hull_meV_per_atom": 94, "magnetic_order": "antiferromagnetic"}, "notes_on_the_results": {"notes": ["In the calculated order, spins are parallel out to 5.27 Å, and opposed in all of the Mn1–Mn1 pairs at 5.39 Å and in all of the Mn2–Mn2 pairs at 5.39 Å. An element's sites are numbered as they come in the structure. The real crystal's pattern can be another.", "It isn't an altermagnet, since a translation takes one spin's atoms to the other's, which makes the two spins' bands the same at every k-point. None of the orders that were searched is one."]}}